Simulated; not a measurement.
{"series": "A molecule breaks one of a surface atom's bonds (the etchant: H₂O; the proton's relay: none; the surface: Ge(111), with one X on each top Ge atom; the site: 1; the bond: to X; the atom's end groups: X; the atom's bonds to the solid: 3)", "what_changes": "the halogen X", "about": "These values are gathered from the members' own records, and the series may have further members that aren't given here. A pair of members is compared in the methods that have both. The methods disagree on it if two put it in opposite orders, each by more than any stated margin, and it's otherwise too close to tell if one is within that margin. Signs are counted likewise. A percentage is null where the mean size is within the margin. Agreement between methods doesn't show that they're right.", "quantities": [{"quantity": "the barrier from the lowest earlier minimum on the surface to the saddle, in eV", "methods_and_checks": ["Plane-wave PAW DFT on slabs in the DFT code, with no zero-point terms. A learned potential proposed the structures, r²SCAN+rVV10 converged them, and any other method is a single point on those. Where 17 saddles from the same search were set against experiments, mostly for small molecules on silicon and metals, r²SCAN+rVV10's energy from the gas was off by 0.38 eV on average (70% of their mean size), and too low in 16. Against seven measured activation energies of eliminations from silanes, halodisilanes and germanes in the gas, r²SCAN+rVV10 with zero-point terms was off by 0.18 eV on average (8%), and missed our mark on the changes between like reactions (0.28 eV off, or about 100% of their mean size). On those molecules ωB97M-V (7%) and CCSD(T) (5%) met our marks. The highest step of one atom's removal didn't predict the measured activation energies of eight whole etches of Si and SiO₂, and missed our mark. Three of those, all by halogens or their atoms, had a stage for which no path to a stable product was found, and the other five were off by 0.8 eV on average (about 80%). RPBE has no dispersion term, so can put a state that dispersion binds, as it does a large adsorbed molecule, far too high. The methods' agreement is therefore also counted without it. A value “on a cluster” is a hybrid's on the slab, corrected to the named method on a cluster that is cut from it, and so isn't independent of that hybrid's."], "members": [{"member": "F", "r²SCAN+rVV10": 0.65, "CCSD(T) on a cluster": 0.81, "HSE06-D3(BJ)": 0.68, "rev-vdW-DF2": 0.54, "RPBE": 0.63, "ωB97M-V": 0.72}, {"member": "Br", "r²SCAN+rVV10": 1.28, "CCSD(T) on a cluster": 1.47, "HSE06-D3(BJ)": 1.39, "rev-vdW-DF2": 1.24, "RPBE": 1.79, "ωB97M-V": 1.39}], "agreement": {"margin": 0.03, "all methods but CCSD(T) on a cluster and RPBE": {"on_each_member's_sign": {"agree": 2, "disagree": 0}, "on_each_pair's_order": {"agree": 1, "disagree": 0}}, "all methods": {"on_each_member's_sign": {"agree": 2, "disagree": 0}, "on_each_pair's_order": {"agree": 1, "disagree": 0}}, "HSE06-D3(BJ) against r²SCAN+rVV10": {"on_each_member's_sign": {"agree": 2, "disagree": 0}, "on_each_pair's_order": {"agree": 1, "disagree": 0}, "mean_difference": 0.07, "mean_absolute_difference_as_percent_of_the_mean_size": 7.3, "mean_absolute_difference_in_changes_between_members_as_percent_of_their_mean_size": 12.7}, "rev-vdW-DF2 against r²SCAN+rVV10": {"on_each_member's_sign": {"agree": 2, "disagree": 0}, "on_each_pair's_order": {"agree": 1, "disagree": 0}, "mean_difference": -0.075, "mean_absolute_difference_as_percent_of_the_mean_size": 7.8, "mean_absolute_difference_in_changes_between_members_as_percent_of_their_mean_size": 11.1}, "ωB97M-V against r²SCAN+rVV10": {"on_each_member's_sign": {"agree": 2, "disagree": 0}, "on_each_pair's_order": {"agree": 1, "disagree": 0}, "mean_difference": 0.09, "mean_absolute_difference_as_percent_of_the_mean_size": 9.3, "mean_absolute_difference_in_changes_between_members_as_percent_of_their_mean_size": 6.3}, "CCSD(T) on a cluster against r²SCAN+rVV10": {"on_each_member's_sign": {"agree": 2, "disagree": 0}, "on_each_pair's_order": {"agree": 1, "disagree": 0}, "mean_difference": 0.175, "mean_absolute_difference_as_percent_of_the_mean_size": 18.1, "mean_absolute_difference_in_changes_between_members_as_percent_of_their_mean_size": 4.8}, "RPBE against r²SCAN+rVV10": {"on_each_member's_sign": {"agree": 2, "disagree": 0}, "on_each_pair's_order": {"agree": 1, "disagree": 0}, "mean_difference": 0.245, "mean_absolute_difference_as_percent_of_the_mean_size": 27.5, "mean_absolute_difference_in_changes_between_members_as_percent_of_their_mean_size": 84.1}}}, {"quantity": "the largest rise on the whole way from the reactants to the products, any desorption included, in eV", "methods_and_checks": ["Plane-wave PAW DFT on slabs in the DFT code, with no zero-point terms. A learned potential proposed the structures, r²SCAN+rVV10 converged them, and any other method is a single point on those. Where 17 saddles from the same search were set against experiments, mostly for small molecules on silicon and metals, r²SCAN+rVV10's energy from the gas was off by 0.38 eV on average (70% of their mean size), and too low in 16. Against seven measured activation energies of eliminations from silanes, halodisilanes and germanes in the gas, r²SCAN+rVV10 with zero-point terms was off by 0.18 eV on average (8%), and missed our mark on the changes between like reactions (0.28 eV off, or about 100% of their mean size). On those molecules ωB97M-V (7%) and CCSD(T) (5%) met our marks. The highest step of one atom's removal didn't predict the measured activation energies of eight whole etches of Si and SiO₂, and missed our mark. Three of those, all by halogens or their atoms, had a stage for which no path to a stable product was found, and the other five were off by 0.8 eV on average (about 80%). RPBE has no dispersion term, so can put a state that dispersion binds, as it does a large adsorbed molecule, far too high. The methods' agreement is therefore also counted without it. A value “on a cluster” is a hybrid's on the slab, corrected to the named method on a cluster that is cut from it, and so isn't independent of that hybrid's."], "members": [{"member": "F", "r²SCAN+rVV10": 0.72, "CCSD(T) on a cluster": 0.81, "HSE06-D3(BJ)": 0.68, "rev-vdW-DF2": 0.59, "RPBE": 0.66, "ωB97M-V": 0.72}, {"member": "Br", "r²SCAN+rVV10": 1.28, "CCSD(T) on a cluster": 1.47, "HSE06-D3(BJ)": 1.39, "rev-vdW-DF2": 1.24, "RPBE": 1.83, "ωB97M-V": 1.39}], "agreement": {"margin": 0.03, "all methods but CCSD(T) on a cluster and RPBE": {"on_each_member's_sign": {"agree": 2, "disagree": 0}, "on_each_pair's_order": {"agree": 1, "disagree": 0}}, "all methods": {"on_each_member's_sign": {"agree": 2, "disagree": 0}, "on_each_pair's_order": {"agree": 1, "disagree": 0}}, "HSE06-D3(BJ) against r²SCAN+rVV10": {"on_each_member's_sign": {"agree": 2, "disagree": 0}, "on_each_pair's_order": {"agree": 1, "disagree": 0}, "mean_difference": 0.035, "mean_absolute_difference_as_percent_of_the_mean_size": 7.5, "mean_absolute_difference_in_changes_between_members_as_percent_of_their_mean_size": 26.8}, "rev-vdW-DF2 against r²SCAN+rVV10": {"on_each_member's_sign": {"agree": 2, "disagree": 0}, "on_each_pair's_order": {"agree": 1, "disagree": 0}, "mean_difference": -0.085, "mean_absolute_difference_as_percent_of_the_mean_size": 8.5, "mean_absolute_difference_in_changes_between_members_as_percent_of_their_mean_size": 16.1}, "ωB97M-V against r²SCAN+rVV10": {"on_each_member's_sign": {"agree": 2, "disagree": 0}, "on_each_pair's_order": {"agree": 1, "disagree": 0}, "mean_difference": 0.055, "mean_absolute_difference_as_percent_of_the_mean_size": 5.5, "mean_absolute_difference_in_changes_between_members_as_percent_of_their_mean_size": 19.6}, "CCSD(T) on a cluster against r²SCAN+rVV10": {"on_each_member's_sign": {"agree": 2, "disagree": 0}, "on_each_pair's_order": {"agree": 1, "disagree": 0}, "mean_difference": 0.14, "mean_absolute_difference_as_percent_of_the_mean_size": 14.0, "mean_absolute_difference_in_changes_between_members_as_percent_of_their_mean_size": 17.9}, "RPBE against r²SCAN+rVV10": {"on_each_member's_sign": {"agree": 2, "disagree": 0}, "on_each_pair's_order": {"agree": 1, "disagree": 0}, "mean_difference": 0.245, "mean_absolute_difference_as_percent_of_the_mean_size": 30.5, "mean_absolute_difference_in_changes_between_members_as_percent_of_their_mean_size": 108.9}}}, {"quantity": "the saddle's energy from the gas, in eV", "methods_and_checks": ["Plane-wave PAW DFT on slabs in the DFT code, with no zero-point terms. A learned potential proposed the structures, r²SCAN+rVV10 converged them, and any other method is a single point on those. Where 17 saddles from the same search were set against experiments, mostly for small molecules on silicon and metals, r²SCAN+rVV10's energy from the gas was off by 0.38 eV on average (70% of their mean size), and too low in 16. Against seven measured activation energies of eliminations from silanes, halodisilanes and germanes in the gas, r²SCAN+rVV10 with zero-point terms was off by 0.18 eV on average (8%), and missed our mark on the changes between like reactions (0.28 eV off, or about 100% of their mean size). On those molecules ωB97M-V (7%) and CCSD(T) (5%) met our marks. The highest step of one atom's removal didn't predict the measured activation energies of eight whole etches of Si and SiO₂, and missed our mark. Three of those, all by halogens or their atoms, had a stage for which no path to a stable product was found, and the other five were off by 0.8 eV on average (about 80%). RPBE has no dispersion term, so can put a state that dispersion binds, as it does a large adsorbed molecule, far too high. The methods' agreement is therefore also counted without it. A value “on a cluster” is a hybrid's on the slab, corrected to the named method on a cluster that is cut from it, and so isn't independent of that hybrid's."], "members": [{"member": "F", "r²SCAN+rVV10": 0.08, "CCSD(T) on a cluster": 0.27, "HSE06-D3(BJ)": 0.23, "rev-vdW-DF2": 0.08, "RPBE": 0.66, "ωB97M-V": 0.14}, {"member": "Br", "r²SCAN+rVV10": 1.12, "CCSD(T) on a cluster": 1.33, "HSE06-D3(BJ)": 1.25, "rev-vdW-DF2": 1.12, "RPBE": 1.83, "ωB97M-V": 1.25}], "agreement": {"margin": 0.03, "all methods but CCSD(T) on a cluster and RPBE": {"on_each_member's_sign": {"agree": 2, "disagree": 0}, "on_each_pair's_order": {"agree": 1, "disagree": 0}}, "all methods": {"on_each_member's_sign": {"agree": 2, "disagree": 0}, "on_each_pair's_order": {"agree": 1, "disagree": 0}}, "HSE06-D3(BJ) against r²SCAN+rVV10": {"on_each_member's_sign": {"agree": 2, "disagree": 0}, "on_each_pair's_order": {"agree": 1, "disagree": 0}, "mean_difference": 0.14, "mean_absolute_difference_as_percent_of_the_mean_size": 23.3, "mean_absolute_difference_in_changes_between_members_as_percent_of_their_mean_size": 1.9}, "rev-vdW-DF2 against r²SCAN+rVV10": {"on_each_member's_sign": {"agree": 2, "disagree": 0}, "on_each_pair's_order": {"agree": 1, "disagree": 0}, "mean_difference": 0.0, "mean_absolute_difference_as_percent_of_the_mean_size": 0.0, "mean_absolute_difference_in_changes_between_members_as_percent_of_their_mean_size": 0.0}, "ωB97M-V against r²SCAN+rVV10": {"on_each_member's_sign": {"agree": 2, "disagree": 0}, "on_each_pair's_order": {"agree": 1, "disagree": 0}, "mean_difference": 0.095, "mean_absolute_difference_as_percent_of_the_mean_size": 15.8, "mean_absolute_difference_in_changes_between_members_as_percent_of_their_mean_size": 6.7}, "CCSD(T) on a cluster against r²SCAN+rVV10": {"on_each_member's_sign": {"agree": 2, "disagree": 0}, "on_each_pair's_order": {"agree": 1, "disagree": 0}, "mean_difference": 0.2, "mean_absolute_difference_as_percent_of_the_mean_size": 33.3, "mean_absolute_difference_in_changes_between_members_as_percent_of_their_mean_size": 1.9}, "RPBE against r²SCAN+rVV10": {"on_each_member's_sign": {"agree": 2, "disagree": 0}, "on_each_pair's_order": {"agree": 1, "disagree": 0}, "mean_difference": 0.645, "mean_absolute_difference_as_percent_of_the_mean_size": 107.5, "mean_absolute_difference_in_changes_between_members_as_percent_of_their_mean_size": 12.5}}}, {"quantity": "the adsorption energy, in eV", "methods_and_checks": ["Plane-wave PAW DFT on slabs in the DFT code, with no zero-point terms. A learned potential proposed the structures, r²SCAN+rVV10 converged them, and any other method is a single point on those. Where 17 saddles from the same search were set against experiments, mostly for small molecules on silicon and metals, r²SCAN+rVV10's energy from the gas was off by 0.38 eV on average (70% of their mean size), and too low in 16. Against seven measured activation energies of eliminations from silanes, halodisilanes and germanes in the gas, r²SCAN+rVV10 with zero-point terms was off by 0.18 eV on average (8%), and missed our mark on the changes between like reactions (0.28 eV off, or about 100% of their mean size). On those molecules ωB97M-V (7%) and CCSD(T) (5%) met our marks. The highest step of one atom's removal didn't predict the measured activation energies of eight whole etches of Si and SiO₂, and missed our mark. Three of those, all by halogens or their atoms, had a stage for which no path to a stable product was found, and the other five were off by 0.8 eV on average (about 80%). RPBE has no dispersion term, so can put a state that dispersion binds, as it does a large adsorbed molecule, far too high. The methods' agreement is therefore also counted without it. A value “on a cluster” is a hybrid's on the slab, corrected to the named method on a cluster that is cut from it, and so isn't independent of that hybrid's."], "members": [{"member": "F", "r²SCAN+rVV10": -0.57, "CCSD(T) on a cluster": -0.55, "HSE06-D3(BJ)": -0.45, "rev-vdW-DF2": -0.46, "RPBE": 0.02, "ωB97M-V": -0.58}, {"member": "Br", "r²SCAN+rVV10": -0.16, "CCSD(T) on a cluster": -0.13, "HSE06-D3(BJ)": -0.14, "rev-vdW-DF2": -0.12, "RPBE": 0.04, "ωB97M-V": -0.13}], "agreement": {"margin": 0.03, "all methods but CCSD(T) on a cluster and RPBE": {"on_each_member's_sign": {"agree": 2, "disagree": 0}, "on_each_pair's_order": {"agree": 1, "disagree": 0}}, "all methods": {"on_each_member's_sign": {"agree": 0, "disagree": 1, "too_close_to_tell": 1}, "on_each_pair's_order": {"agree": 0, "disagree": 0, "too_close_to_tell": 1}}, "HSE06-D3(BJ) against r²SCAN+rVV10": {"on_each_member's_sign": {"agree": 2, "disagree": 0}, "on_each_pair's_order": {"agree": 1, "disagree": 0}, "mean_difference": 0.07, "mean_absolute_difference_as_percent_of_the_mean_size": 19.2, "mean_absolute_difference_in_changes_between_members_as_percent_of_their_mean_size": 24.4}, "rev-vdW-DF2 against r²SCAN+rVV10": {"on_each_member's_sign": {"agree": 2, "disagree": 0}, "on_each_pair's_order": {"agree": 1, "disagree": 0}, "mean_difference": 0.075, "mean_absolute_difference_as_percent_of_the_mean_size": 20.5, "mean_absolute_difference_in_changes_between_members_as_percent_of_their_mean_size": 17.1}, "ωB97M-V against r²SCAN+rVV10": {"on_each_member's_sign": {"agree": 2, "disagree": 0}, "on_each_pair's_order": {"agree": 1, "disagree": 0}, "mean_difference": 0.01, "mean_absolute_difference_as_percent_of_the_mean_size": 5.5, "mean_absolute_difference_in_changes_between_members_as_percent_of_their_mean_size": 9.8}, "CCSD(T) on a cluster against r²SCAN+rVV10": {"on_each_member's_sign": {"agree": 2, "disagree": 0}, "on_each_pair's_order": {"agree": 1, "disagree": 0}, "mean_difference": 0.025, "mean_absolute_difference_as_percent_of_the_mean_size": 6.8, "mean_absolute_difference_in_changes_between_members_as_percent_of_their_mean_size": 2.4}, "RPBE against r²SCAN+rVV10": {"on_each_member's_sign": {"agree": 0, "disagree": 1, "too_close_to_tell": 1}, "on_each_pair's_order": {"agree": 0, "disagree": 0, "too_close_to_tell": 1}, "mean_difference": 0.395, "mean_absolute_difference_as_percent_of_the_mean_size": 108.2, "mean_absolute_difference_in_changes_between_members_as_percent_of_their_mean_size": 95.1}}}, {"quantity": "the reaction energy, in eV", "methods_and_checks": ["Plane-wave PAW DFT on slabs in the DFT code, with no zero-point terms. A learned potential proposed the structures, r²SCAN+rVV10 converged them, and any other method is a single point on those. Where 17 saddles from the same search were set against experiments, mostly for small molecules on silicon and metals, r²SCAN+rVV10's energy from the gas was off by 0.38 eV on average (70% of their mean size), and too low in 16. Against seven measured activation energies of eliminations from silanes, halodisilanes and germanes in the gas, r²SCAN+rVV10 with zero-point terms was off by 0.18 eV on average (8%), and missed our mark on the changes between like reactions (0.28 eV off, or about 100% of their mean size). On those molecules ωB97M-V (7%) and CCSD(T) (5%) met our marks. The highest step of one atom's removal didn't predict the measured activation energies of eight whole etches of Si and SiO₂, and missed our mark. Three of those, all by halogens or their atoms, had a stage for which no path to a stable product was found, and the other five were off by 0.8 eV on average (about 80%). RPBE has no dispersion term, so can put a state that dispersion binds, as it does a large adsorbed molecule, far too high. The methods' agreement is therefore also counted without it. A value “on a cluster” is a hybrid's on the slab, corrected to the named method on a cluster that is cut from it, and so isn't independent of that hybrid's."], "members": [{"member": "F", "r²SCAN+rVV10": 0.14, "CCSD(T) on a cluster": 0.07, "HSE06-D3(BJ)": 0.09, "rev-vdW-DF2": 0.12, "RPBE": 0.2, "ωB97M-V": 0.12}, {"member": "Br", "r²SCAN+rVV10": 0.67, "CCSD(T) on a cluster": 0.73, "HSE06-D3(BJ)": 0.86, "rev-vdW-DF2": 0.66, "RPBE": 0.47, "ωB97M-V": 0.74}], "agreement": {"margin": 0.03, "all methods but CCSD(T) on a cluster and RPBE": {"on_each_member's_sign": {"agree": 2, "disagree": 0}, "on_each_pair's_order": {"agree": 1, "disagree": 0}}, "all methods": {"on_each_member's_sign": {"agree": 2, "disagree": 0}, "on_each_pair's_order": {"agree": 1, "disagree": 0}}, "HSE06-D3(BJ) against r²SCAN+rVV10": {"on_each_member's_sign": {"agree": 2, "disagree": 0}, "on_each_pair's_order": {"agree": 1, "disagree": 0}, "mean_difference": 0.07, "mean_absolute_difference_as_percent_of_the_mean_size": 29.6, "mean_absolute_difference_in_changes_between_members_as_percent_of_their_mean_size": 45.3}, "rev-vdW-DF2 against r²SCAN+rVV10": {"on_each_member's_sign": {"agree": 2, "disagree": 0}, "on_each_pair's_order": {"agree": 1, "disagree": 0}, "mean_difference": -0.015, "mean_absolute_difference_as_percent_of_the_mean_size": 3.7, "mean_absolute_difference_in_changes_between_members_as_percent_of_their_mean_size": 1.9}, "ωB97M-V against r²SCAN+rVV10": {"on_each_member's_sign": {"agree": 2, "disagree": 0}, "on_each_pair's_order": {"agree": 1, "disagree": 0}, "mean_difference": 0.025, "mean_absolute_difference_as_percent_of_the_mean_size": 11.1, "mean_absolute_difference_in_changes_between_members_as_percent_of_their_mean_size": 17.0}, "CCSD(T) on a cluster against r²SCAN+rVV10": {"on_each_member's_sign": {"agree": 2, "disagree": 0}, "on_each_pair's_order": {"agree": 1, "disagree": 0}, "mean_difference": -0.005, "mean_absolute_difference_as_percent_of_the_mean_size": 16.0, "mean_absolute_difference_in_changes_between_members_as_percent_of_their_mean_size": 24.5}, "RPBE against r²SCAN+rVV10": {"on_each_member's_sign": {"agree": 2, "disagree": 0}, "on_each_pair's_order": {"agree": 1, "disagree": 0}, "mean_difference": -0.07, "mean_absolute_difference_as_percent_of_the_mean_size": 32.1, "mean_absolute_difference_in_changes_between_members_as_percent_of_their_mean_size": 49.1}}}]}